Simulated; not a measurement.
{"formula": "BaZrO3", "space_group": "Pm-3m", "property": "the band gap as a Kohn–Sham gap plus an explicit derivative discontinuity", "method": {"name": "the GLLB-SC potential, starting from the crystal as relaxed in r²SCAN", "program": "GPAW 26.7.0", "run_in": "GLLB-SC", "in_general": "Kuisma and colleagues' potential (2010) models exact exchange, and jumps when an electron is added. It runs self-consistently on the ground state's structure, in any antiferromagnetic order, without spin–orbit coupling. Against measured gaps (Tran and Blaha's list, 2017), at measured cells, ours err by 0.35 eV without bias for 29 common s–p semiconductors. They average 0.8 eV too high for 19 wide-gap insulators, and 0.9 too low for four copper(I) compounds. GPAW gives the levels and the discontinuity, and our own scripts find the band edges. Any check in JDFTx uses pseudopotentials from an atomic solver of our own, since it can't read GPAW's files."}, "values": {"band_gap_in_GLLB-SC_in_eV": 6.17, "excess_of_the_least_direct_gap_over_the_band_gap_in_GLLB-SC_in_eV": 0.16}, "structure": {"cell": {"a": 4.205}, "sites": [["Ba", "1a", 0, 0, 0], ["Zr", "1b", 0.5, 0.5, 0.5], ["O", "3c", 0, 0.5, 0.5]], "relaxed_in": "r²SCAN", "starting_structure": "a measured one from the Crystallography Open Database"}, "notes_on_the_results": {"notes": ["Band gap in GLLB-SC, by GPAW, on the structure that r²SCAN gave: 6.17 eV, indirect, from R to Γ. The least direct gap is 6.33 eV, at Γ.", "The Kohn–Sham levels lie 4.69 eV apart, and the derivative discontinuity raises the empty ones by 1.48 eV.", "Band gap in r²SCAN itself, by our DFT code in the ground state: 3.73 eV, indirect, from R to Γ."]}, "run_times": {"this_calculation": ["GPAW, GLLB-SC ground state and band-edge search (5 atoms, 128 k-points): 37 s on 16 vCPUs (AMD EPYC)."]}}